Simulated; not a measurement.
{"material": "amorphous SiO₂/largely crystalline HfO₂ with an oxide layer of 50% Mo and 50% Ti", "family": "dipole layers between amorphous silica and largely crystalline hafnia", "design": {"dopant": "Mo", "codopant": "Ti", "share": 50}, "added_cations_1e14_per_cm2": {"Mo": 3.63, "Ti": 3.63}, "method": "Learned potentials made this structure. NEP89 quenched the two films, and PET-MAD relaxed them, and then, with every mass set to 25 u, melted the middle of the stack at 5000 K, held it at 3200 K for 4.5 ps, cooled it to 1400 K in 9 ps and then to 100 K, and relaxed it. r²SCAN at 500 eV (PAW, Γ point, dipole correction) then relaxed it for up to 12 steps, towards 0.12 eV/Å. Atoms tagged 0 stayed where the potentials put them, and those tagged 2 moved as one body. The undoped stacks' and crystalline oxides' values were calculated beforehand in the DFT code, with the same PAW files. A threshold shift is the vacuum step of a blank, which is the same stack with a layer of HfO₂, less this stack's.", "check_against_measurements": "This method missed its check: for six elements, differences between mean shifts were 0.32 V off, where 0.25 was allowed and predicting no change gives 0.44. That supports a large change's direction, and not its size. The other quantities are unchecked. No measured shift was compared for Mo. Measured with Ti alone, in other stacks: about +0.25 V for 1 nm of its oxide (Maeng et al., Applied Physics Letters 96, 082905, 2010).", "limits": "There is no silicon channel, gate metal or fixed charge, and the layer was put at the interface by hand. The potentials have no explicit long-range electrostatics. PET-MAD's energies favour large dipoles more than r²SCAN's do, so it probably exaggerates differences between layers. The slab's free faces can set its gap. The melt's height is fixed by an assumed volume for each oxide, which the added thickness mostly repeats.", "note": "This is one small glass. Its step scatters from glass to glass by 0.6 to 1.2 V, depending on the layer, so only the mean of many is a prediction. A state's shares are as the DFT code divides it among the atoms, and another division would give other shares.", "zero_of_the_shifts": "The blank only adds HfO₂ to HfO₂, which should shift nothing, yet its vacuum step lies 0.26 ± 0.05 V from that of the stack with no layer, for an unknown cause. So the zero of these shifts is unsure by about that much, and those from the blank were mostly more negative than the measured ones.", "threshold_shift_of_all_cells_V": {"mean": -0.268, "standard_error": 0.067, "cells": 127, "mean_from_the_stack_with_no_layer": -0.002}, "r2SCAN": {"vacuum_step_hafnia_less_silica_eV": -0.841, "slab_gap_eV": 2.115, "highest_filled_state_shares": {"O": 0.95, "Si": 0.0, "Hf": 0.05, "Mo": 0.0, "Ti": 0.0}, "lowest_empty_state_shares": {"O": 0.34, "Si": 0.01, "Hf": 0.02, "Mo": 0.52, "Ti": 0.11}, "threshold_shift_V": -0.109, "largest_force_left_eV_per_angstrom": 0.065, "dopants": {"Mo": {"effective_coordination_number": 4.07, "oxygen_bond_angstrom": 1.807, "share_of_its_oxygens_on_Si": 0.06, "share_of_its_oxygens_on_Hf": 0.41}, "Ti": {"effective_coordination_number": 4.56, "oxygen_bond_angstrom": 1.879, "share_of_its_oxygens_on_Si": 0.06, "share_of_its_oxygens_on_Hf": 0.56}}, "Si_O_Si_bridges": 47, "oxygens_on_one_Si": 2, "O_O_bonds": 0}, "structure_from_the_learned_potentials": {"cell_angstrom": [10.5, 10.5, 30.0], "elements": "O O O O Si O O Si O O O Si O O Si O O Si O O O O O O O O O O Si O Si O Si O O Si O Si O O O O Si O Si O O Si O O Si Si Si O O Si O O O O O Si Si O Si Si O Si Si Si O O O O O O O O O O Hf Hf Hf Hf Hf O Hf O O Hf Hf O O O O O O O O Hf O O O Hf Hf O Hf O O Hf Hf O Hf O O Hf O O O O O O Hf O O Hf Hf Hf O O Hf Hf Hf O Hf O O O O O O O O O O O Mo Ti O O O O Mo O Ti Ti O O O Mo Mo O O Ti O O O O O O O O", "tags": "0100001010110000100011001011011001110111011010101010100011111110001101102121212122212111221212222211221212211112222121111221121121112222111112211111111111111111111111111111", "positions_angstrom": [[1.927, 1.31, 7.75], [10.213, 7.935, 10.023], [3.949, 4.829, 5.979], [0.362, 1.265, 5.629], [1.901, 1.433, 6.117], [4.692, 8.739, 5.495], [6.445, 6.325, 12.404], [2.369, 4.428, 6.109], [1.039, 1.399, 12.167], [0.579, 6.617, 7.553], [0.635, 6.436, 12.096], [5.413, 5.28, 11.722], [9.398, 4.539, 7.33], [5.057, 4.369, 8.18], [8.849, 8.543, 6.175], [2.846, 0.21, 5.603], [0.886, 9.326, 12.559], [0.757, 1.27, 8.867], [10.086, 7.746, 5.453], [2.122, 8.178, 5.974], [9.252, 0.115, 11.873], [8.781, 5.45, 11.935], [7.41, 8.107, 5.542], [7.438, 3.297, 8.555], [5.21, 2.59, 10.075], [5.612, 6.641, 6.788], [4.754, 7.828, 9.504], [2.234, 7.455, 10.297], [5.364, 5.053, 6.749], [0.389, 3.848, 12.199], [4.352, 2.647, 11.47], [6.166, 9.104, 7.613], [8.04, 3.655, 7.078], [4.405, 1.124, 12.042], [0.367, 5.411, 9.679], [8.748, 8.113, 9.336], [9.86, 1.13, 8.062], [0.375, 0.041, 11.599], [2.432, 4.705, 17.135], [0.717, 2.606, 9.81], [2.357, 2.89, 5.556], [8.063, 9.471, 9.901], [7.812, 6.689, 11.587], [6.804, 4.389, 6.268], [1.244, 2.783, 11.354], [1.598, 4.3, 7.564], [4.098, 8.936, 11.718], [5.981, 8.136, 6.305], [6.552, 10.149, 11.983], [1.528, 5.65, 5.354], [5.033, 10.258, 11.412], [9.491, 1.085, 6.475], [6.041, 3.735, 9.288], [8.904, 10.156, 6.023], [3.611, 9.394, 7.801], [0.962, 7.053, 6.036], [2.821, 3.109, 11.25], [7.841, 6.898, 9.953], [8.258, 8.149, 12.174], [0.794, 0.05, 9.993], [6.267, 4.882, 10.395], [8.015, 9.633, 11.527], [3.773, 7.607, 10.783], [8.875, 8.168, 7.749], [4.966, 9.235, 8.692], [0.256, 5.11, 8.068], [4.087, 6.173, 11.47], [10.199, 5.214, 12.649], [3.306, 9.262, 6.201], [0.768, 6.805, 10.497], [5.125, 10.395, 9.786], [8.444, 2.309, 6.255], [2.537, 6.618, 24.584], [2.525, 0.257, 20.841], [2.533, 1.369, 24.587], [4.511, 8.482, 19.023], [6.035, 9.058, 24.642], [7.501, 3.35, 14.895], [4.282, 1.408, 22.632], [7.824, 5.524, 19.132], [9.536, 5.247, 23.112], [4.285, 2.662, 24.216], [0.786, 7.91, 24.214], [9.508, 4.266, 19.308], [7.784, 7.911, 24.214], [7.423, 0.197, 18.982], [0.784, 6.992, 20.484], [0.569, 10.137, 15.451], [7.784, 1.411, 22.632], [0.785, 2.66, 24.215], [0.668, 1.521, 20.474], [2.536, 9.059, 24.646], [1.699, 7.96, 18.281], [0.787, 4.132, 22.826], [0.781, 1.41, 22.63], [2.536, 3.81, 24.644], [9.534, 6.615, 24.584], [7.782, 6.661, 22.629], [9.27, 9.662, 17.306], [2.67, 9.553, 19.117], [6.033, 6.618, 24.584], [9.535, 3.806, 24.637], [2.545, 8.095, 20.648], [2.538, 10.497, 23.117], [5.77, 7.284, 17.451], [6.035, 1.369, 24.587], [6.035, 5.247, 23.113], [6.103, 8.148, 20.983], [0.719, 3.001, 18.952], [7.904, 7.009, 20.503], [4.269, 1.829, 20.597], [7.785, 9.384, 22.826], [6.035, 10.498, 23.117], [9.536, 9.055, 24.638], [6.036, 3.809, 24.641], [7.833, 1.537, 20.483], [4.283, 6.659, 22.627], [10.364, 6.556, 16.826], [5.99, 0.254, 21.028], [9.625, 7.996, 20.349], [5.928, 9.517, 17.095], [4.285, 4.132, 22.827], [4.285, 7.909, 24.214], [6.495, 1.482, 16.768], [0.98, 0.33, 18.636], [7.786, 2.662, 24.215], [2.184, 6.834, 16.767], [6.123, 4.269, 19.343], [4.285, 9.382, 22.828], [2.713, 5.529, 20.865], [2.338, 4.173, 19.388], [4.391, 6.99, 20.566], [9.537, 10.497, 23.115], [0.789, 9.383, 22.828], [2.536, 5.247, 23.114], [7.785, 4.134, 22.825], [9.496, 2.815, 20.727], [7.676, 9.973, 15.165], [5.962, 5.513, 21.013], [9.54, 0.344, 20.978], [7.801, 2.978, 18.882], [9.536, 1.365, 24.587], [0.784, 6.658, 22.63], [9.553, 5.51, 21.001], [2.469, 3.765, 14.449], [3.889, 2.122, 16.289], [9.142, 6.293, 15.66], [0.096, 0.521, 16.982], [0.745, 5.532, 19.097], [9.887, 5.224, 14.273], [4.077, 7.161, 16.459], [6.225, 4.188, 17.163], [2.468, 3.182, 16.026], [1.663, 7.586, 15.0], [6.097, 9.489, 19.591], [0.557, 8.765, 14.289], [2.42, 2.757, 20.827], [7.15, 8.057, 18.813], [3.194, 10.045, 17.04], [7.592, 3.201, 16.57], [7.705, 10.424, 16.791], [7.458, 6.639, 16.23], [6.086, 2.763, 20.755], [4.616, 0.51, 17.137], [1.058, 2.158, 16.277], [4.46, 0.546, 18.982], [4.211, 3.373, 19.13], [5.004, 3.848, 12.388], [9.434, 7.786, 14.7], [4.949, 6.006, 18.789], [9.024, 4.33, 16.924], [8.958, 1.51, 16.763]]}, "structure_after_r2SCAN": {"cell_angstrom": [10.5, 10.5, 30.0], "elements": "O O O O Si O O Si O O O Si O O Si O O Si O O O O O O O O O O Si O Si O Si O O Si O Si O O O O Si O Si O O Si O O Si Si Si O O Si O O O O O Si Si O Si Si O Si Si Si O O O O O O O O O O Hf Hf Hf Hf Hf O Hf O O Hf Hf O O O O O O O O Hf O O O Hf Hf O Hf O O Hf Hf O Hf O O Hf O O O O O O Hf O O Hf Hf Hf O O Hf Hf Hf O Hf O O O O O O O O O O O Mo Ti O O O O Mo O Ti Ti O O O Mo Mo O O Ti O O O O O O O O", "tags": "0100001010110000100011001011011001110111011010101010100011111110001101102121212122212111221212222211221212211112222121111221121121112222111112211111111111111111111111111111", "positions_angstrom": [[1.927, 1.31, 7.75], [10.315, 7.978, 9.967], [3.949, 4.829, 5.979], [0.362, 1.265, 5.629], [1.901, 1.433, 6.117], [4.692, 8.739, 5.495], [6.545, 6.276, 12.41], [2.369, 4.428, 6.109], [1.112, 1.417, 12.134], [0.579, 6.617, 7.553], [0.831, 6.498, 11.997], [5.489, 5.28, 11.705], [9.398, 4.539, 7.33], [5.057, 4.369, 8.18], [8.849, 8.543, 6.175], [2.846, 0.21, 5.603], [1.153, 9.321, 12.385], [0.757, 1.27, 8.867], [10.086, 7.746, 5.453], [2.122, 8.178, 5.974], [9.377, 0.072, 11.871], [8.942, 5.528, 12.107], [7.41, 8.107, 5.542], [7.438, 3.297, 8.555], [5.276, 2.57, 10.061], [5.612, 6.641, 6.788], [4.845, 7.825, 9.502], [2.355, 7.464, 10.178], [5.364, 5.053, 6.749], [0.528, 3.895, 12.144], [4.425, 2.638, 11.449], [6.166, 9.104, 7.613], [8.04, 3.655, 7.078], [4.473, 1.124, 12.045], [0.407, 5.43, 9.665], [8.818, 8.104, 9.345], [9.86, 1.13, 8.062], [0.486, 0.041, 11.56], [3.243, 4.857, 16.769], [0.734, 2.613, 9.794], [2.357, 2.89, 5.556], [8.121, 9.447, 9.924], [7.93, 6.694, 11.661], [6.804, 4.389, 6.268], [1.325, 2.79, 11.313], [1.598, 4.3, 7.564], [4.192, 8.924, 11.722], [5.981, 8.136, 6.305], [6.633, 10.188, 11.969], [1.528, 5.65, 5.354], [5.106, 10.261, 11.41], [9.491, 1.085, 6.475], [6.054, 3.742, 9.276], [8.904, 10.156, 6.023], [3.611, 9.394, 7.801], [0.962, 7.053, 6.036], [2.904, 3.09, 11.176], [7.985, 6.865, 10.021], [8.296, 8.172, 12.232], [0.856, 0.052, 9.954], [6.294, 4.91, 10.35], [8.099, 9.638, 11.546], [3.857, 7.604, 10.772], [8.875, 8.168, 7.749], [4.966, 9.235, 8.692], [0.256, 5.11, 8.068], [4.163, 6.185, 11.486], [10.444, 5.294, 12.625], [3.306, 9.262, 6.201], [0.88, 6.846, 10.405], [5.141, 10.396, 9.782], [8.444, 2.309, 6.255], [3.421, 6.95, 24.218], [3.414, 0.582, 20.491], [3.417, 1.701, 24.221], [5.307, 8.777, 18.682], [6.919, 9.39, 24.277], [8.351, 3.547, 14.608], [5.166, 1.74, 22.267], [8.678, 5.796, 18.806], [10.42, 5.579, 22.747], [5.17, 2.993, 23.851], [1.67, 8.242, 23.849], [10.376, 4.56, 18.912], [8.668, 8.243, 23.849], [8.245, 0.461, 18.633], [1.619, 7.327, 20.076], [1.322, 10.271, 15.193], [8.668, 1.743, 22.266], [1.67, 2.992, 23.85], [1.529, 1.864, 20.132], [3.42, 9.39, 24.281], [2.332, 8.359, 18.059], [1.671, 4.464, 22.461], [1.665, 1.741, 22.265], [3.42, 4.142, 24.279], [10.418, 6.947, 24.219], [8.667, 6.992, 22.264], [10.063, 9.857, 17.049], [3.476, 9.87, 18.802], [6.918, 6.949, 24.219], [10.42, 4.138, 24.272], [3.401, 8.411, 20.328], [3.422, 10.829, 22.752], [6.35, 7.616, 17.108], [6.919, 1.7, 24.221], [6.919, 5.579, 22.748], [6.948, 8.477, 20.63], [1.606, 3.345, 18.627], [8.728, 7.328, 20.118], [5.144, 2.114, 20.231], [8.669, 9.716, 22.461], [6.919, 10.829, 22.751], [10.42, 9.387, 24.272], [6.92, 4.141, 24.276], [8.697, 1.826, 20.128], [5.167, 6.99, 22.262], [10.814, 6.977, 16.783], [6.843, 0.575, 20.666], [10.44, 8.312, 19.992], [6.674, 9.793, 16.693], [5.169, 4.463, 22.462], [5.169, 8.241, 23.849], [7.32, 1.703, 16.428], [1.786, 0.639, 18.358], [8.67, 2.993, 23.85], [2.683, 6.989, 16.679], [6.984, 4.565, 19.014], [5.169, 9.714, 22.462], [3.57, 5.84, 20.504], [3.259, 4.464, 19.043], [5.218, 7.298, 20.232], [10.421, 10.828, 22.749], [1.673, 9.715, 22.462], [3.42, 5.578, 22.749], [8.669, 4.465, 22.46], [10.342, 3.133, 20.349], [8.546, 10.227, 14.862], [6.837, 5.842, 20.654], [10.407, 0.67, 20.615], [8.658, 3.246, 18.534], [10.42, 1.696, 24.222], [1.668, 6.99, 22.264], [10.528, 5.822, 20.573], [3.01, 3.92, 14.081], [4.704, 2.365, 15.822], [9.7, 6.488, 15.582], [0.893, 0.707, 16.699], [1.73, 5.907, 18.573], [10.451, 5.38, 14.25], [4.556, 7.42, 16.334], [7.026, 4.384, 16.832], [3.218, 3.369, 15.654], [2.188, 7.59, 14.849], [6.907, 9.79, 19.24], [1.105, 8.819, 14.155], [3.306, 3.073, 20.482], [7.893, 8.324, 18.413], [3.949, 10.353, 16.726], [8.375, 3.378, 16.282], [8.515, 10.614, 16.503], [7.971, 6.817, 15.963], [6.955, 3.074, 20.411], [5.392, 0.787, 16.746], [1.861, 2.315, 16.024], [5.321, 0.832, 18.606], [5.089, 3.63, 18.762], [5.106, 3.833, 12.352], [9.979, 7.933, 14.504], [5.733, 6.265, 18.475], [9.798, 4.602, 16.66], [9.78, 1.699, 16.471]]}, "run_times": ["melt and quench of 2 cells with the learned potential PET-MAD, 64 runs (172 atoms): 2,129 to 6,232 s each on 4 vCPUs (AMD EPYC, Intel Xeon).", "r²SCAN relaxation, 128 runs (172 atoms): 163 to 1,168 s each on 16 vCPUs (AMD EPYC, Intel Xeon).", "HSE06 single point, 4 runs (172 atoms): 788 to 1,011 s each on 16 vCPUs (AMD EPYC)."]}